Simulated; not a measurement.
{"formula": "KOH", "space_group": "P2_1/c", "property": "relaxed structure and ground state", "method": {"name": "rev-vdW-DF2", "program": "VASP 6.6.1", "in_general": "The crystal is relaxed with density functional theory in VASP, a plane-wave PAW code, using rev-vdW-DF2, a nonlocal van der Waals functional, with spin. DFT starts from a learned potential's guess (PET-MAD or PET-OMat) where that lies near the starting structure, and from the starting structure too where the guess goes far. A few collinear magnetic orders are tried wherever a moment survives, and the relaxation keeps the starting symmetry unless such an order lowers it. All this is at 0 K, for perfectly ordered crystals, without zero-point energy, spin–orbit coupling or a Hubbard U. VASP gives the energies, forces and stresses, and our own optimiser moves the atoms and the cell, with the stress corrected for the finite cutoff.", "caveats": ["When hot, KOH is cubic, with its OH ions oriented at random. This is an ordered monoclinic form."]}, "structure": {"cell": {"a": 5.634, "b": 3.943, "c": 7.886, "beta": 110.85}, "sites": [["K", "4e", 0.2174, 0.2488, 0.43], ["O", "4e", 0.2889, 0.7285, 0.1995], ["H", "4e", 0.4335, 0.6129, 0.7334]], "relaxed_in": "rev-vdW-DF2", "starting_structure": "a measured one, of the deuterated compound, from the Crystallography Open Database", "before_relaxation": {"space_group": "P2_1/c", "cell": {"a": 5.903, "b": 3.942, "c": 7.922, "beta": 113.95}, "sites": [["K", "4e", 0.205, 0.243, 0.441], ["O", "4e", 0.266, 0.736, 0.211], ["H", "4e", 0.431, 0.639, 0.737]]}}, "values": {"volume_Å3_per_atom": 13.64, "density_g_per_cm3": 2.28, "formation_energy_eV_per_atom": -1.417, "band_gap_eV": 3.81, "least_direct_gap_eV": 3.83, "magnetic_order": "none"}, "measured": ["Measured at an unlisted temperature: a = 5.903 Å, b = 3.942 Å, c = 7.922 Å and β = 113.95° (Mach et al., Zeitschrift für anorganische und allgemeine Chemie 553, 187, 1987; COD 1538672). That crystal had deuterium in place of hydrogen. The relaxed volume is 2.8% smaller. In the measured cell, the relaxed fractional coordinates put every atom within 0.20 Å of its measured place."], "notes_on_the_results": {"notes": ["Relaxed KOH: space group P2_1/c, 12 atoms in the primitive cell, 13.64 Å³ per atom, 2.28 g/cm³", "Neighbours: K has 7 O (5 at 2.67 to 2.88 and 2 at 3.24 to 3.29 Å). O has 1 H at 0.99 Å and 7 K (5 at 2.67 to 2.88 and 2 at 3.24 to 3.29 Å). H has 1 O at 0.99 Å, and faces 1 O at 1.99 Å (O–H···O 177°). The shortest K–K distance is 3.56 Å.", "The strongest bonds, judged by their lengths, form layers, but the longer bonds between those, of which the shortest is K–O at 3.24 Å, add up to enough for the network to count as three-dimensional.", "DFT ends in this structure both from the starting structure and from a learned potential's guess.", "Formation energy: −1.417 eV per atom, from bcc K (space group Im-3m), O₂ molecules and H₂ molecules.", "Magnetism: no moments survive from a start with parallel spins.", "Band gap (rev-vdW-DF2): 3.81 eV, indirect, from the zone-boundary point k = (0.5, 0, 0) to Γ. The least direct gap is 3.83 eV, at Γ. Here k is in the reciprocal axes of the conventional cell."]}, "run_times": {"this_calculation": ["VASP, rev-vdW-DF2 single point, 3 runs (12 atoms): from 42 s (36 k-points, spin-polarised, light settings) to 76 s (120 k-points) on 16 vCPUs, summing to 2.8 min.", "The learned potential PET-OMat, finite-difference Hessian to precondition DFT's relaxation, 3 runs (12 atoms): 10 to 11 s each on 4 vCPUs (Intel Xeon), summing to 31 s.", "VASP, rev-vdW-DF2 relaxation, 3 runs (12 atoms): from 1.8 min (36 k-points, 4 steps) to 2.4 min (24 k-points, 8 steps) on 16 vCPUs, summing to 6.1 min.", "VASP, rev-vdW-DF2 single point with band energies (12 atoms, 60 k-points, bands at 156 k-points): 1.9 min on 16 vCPUs (AMD EPYC).", "Together these used 2.9 vCPU-hours."]}}